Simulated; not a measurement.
{"formula": "Ba5(AsO4)3Cl", "space_group": "P6_3/m", "property": "elastic stiffness", "method": {"name": "r²SCAN, from the stresses under strains of about 1% with the atoms relaxed, at 0 K", "program": "dft", "known_error": "In our tests of r²SCAN on semiconductors and insulators without moments, the bulk modulus was typically 6% from the measured one (167 crystals), and the shear modulus 4%, mostly too high (57)."}, "notes": ["The constants are the independent ones, in Voigt's notation, with x along a and y in the plane of a and b.", "The first three moduli are a polycrystal's, as Hill's means of Reuss's and Voigt's bounds, and they give the sound speeds and the Debye temperature. The hydrostatic bulk modulus is a single crystal's, in the limit of zero pressure. The minimum conductivity is Cahill's estimate of what vibrations alone would carry in the same solid fully disordered, at high temperature, and isn't the crystal's.", "An elastically stable crystal can still have unstable vibrations.", "The remaining notes are on the crystal's structure and ground state.", "The gap in r²SCAN is typically 20 to 30% too narrow, by our tests."], "values": {"bulk_modulus_GPa": 60.5, "shear_modulus_GPa": 29.7, "young_modulus_GPa": 76.5, "poisson_ratio": 0.29, "elastically_stable": true, "elastic_constants_GPa": {"C11": 91.5, "C12": 33.9, "C13": 45.1, "C33": 123, "C44": 29.7}, "density_g_per_cm3": 5.02, "hydrostatic_bulk_modulus_GPa": 59.5, "bulk_modulus_bounds_GPa": [59.5, 61.6], "shear_modulus_bounds_GPa": [29.6, 29.8], "universal_anisotropy_index": 0.07, "bulk_over_shear_modulus": 2.04, "young_moduli_along_x_y_z_GPa": [70.9, 70.9, 90.5], "linear_compressibilities_along_x_y_z_per_TPa": [6.86, 6.86, 3.1], "longitudinal_sound_speed_km_per_s": 4.46, "transverse_sound_speed_km_per_s": 2.43, "mean_sound_speed_km_per_s": 2.71, "debye_temperature_K": 308, "minimum_lattice_thermal_conductivity_W_per_m_K": 0.76}, "structure": {"cell": {"a": 10.588, "c": 7.754}, "sites": [["Ba", "4f", "1/3", "2/3", 0.0017], ["Ba", "6h", 0.0113, 0.2567, 0.25], ["As", "6h", 0.407, 0.3716, 0.25], ["O", "6h", 0.148, 0.6666, 0.25], ["O", "6h", 0.53, 0.1222, 0.25], ["O", "12i", 0.0937, 0.3564, 0.5739], ["Cl", "2b", 0, 0, 0]], "relaxed_in": "r²SCAN", "starting_structure": "a measured one from the Crystallography Open Database"}, "ground_state": {"method": "r²SCAN", "program": "dft", "energy_above_hull_meV_per_atom": 0, "magnetic_order": "none"}, "run_times": {"this_property": ["r²SCAN relaxation in a fixed cell for the elastic constants, 5 runs (42 atoms, 36 k-points): from 17 s (3 steps) to 51 s (5 steps) on 16 vCPUs (AMD EPYC), summing to 3.0 min."]}}